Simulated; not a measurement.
{"property": "core-level binding energies and their shifts (XPS)", "surface": "bare In₀.₅Ga₀.₅As(110)", "species": "NH3 (ammonia), adsorbed whole. Its N is bonded to 1 Ga of the surface.", "structure_from": "r²SCAN+rVV10 in our DFT code relaxed it, after a search with a learned potential. It's the lowest structure found in which the adsorbate stays whole, and its reactions, which may lead lower, weren't searched for. In that functional it lies at -1.29 eV from the clean slab and the free adsorbate.", "series": ["Core levels after adsorption of the hydrides of C, N, O and F on bare In₀.₅Ga₀.₅As(110), changing the element", "Core levels after adsorption of the hydrides of group 15 on bare In₀.₅Ga₀.₅As(110), changing the element", "Core levels after adsorption of NHx on bare In₀.₅Ga₀.₅As(110), changing the number of H", "Core levels after adsorption of NH3 on the bare (110) faces of zinc-blende semiconductors, changing the compound"], "slab": "The slab was cut from the bulk crystal, with 5 atomic layers and a bare, relaxed back. The lowest 2 are held. Here its cell has 30 As, 15 In, 15 Ga, N and 3 H in all, on 1.46 nm², which makes 0.69 of the added species per nm². The alloy is modelled as ordered, with alternate cube planes of In and Ga, so that the two alternate along the face's chains.", "definition": "A binding energy is the energy that takes one electron out of that atom's core shell, with the other electrons relaxed and the nuclei held, as in the main line of an X-ray photoelectron spectrum (XPS). It counts from the clean face's vacuum level, with the substrate's own lines held where they are on the clean face, as spectra are aligned in practice. A measured spectrum counts from the sample's Fermi level, and so lies several eV lower, so it's the distances between the lines here, the substrate's included, that compare with one. A shift is this line less the other, so that a positive one is a higher binding energy. Its initial-state part is the change in the depth of the shell's Kohn–Sham level without a hole, and its final-state part is the rest, which is negative where the hole is better screened. Satellites, multiplets and vibrations are left out.", "method": "Plane-wave PAW DFT in VASP 6.6.1, in r²SCAN, HSE06 and PBEsol, all on that one structure, with a cutoff of 450 eV, real-space projectors, Gaussian smearing of 0.05 eV, a shifted 2×2 mesh, and the Coulomb kernel cut off across the vacuum. The PAW files are As_GW, In_d, Ga_d, N_GW and H. Each energy is the difference of two self-consistent total energies, with and without the hole (ΔSCF). The hole is spherical and has no spin, and the rest of the core is frozen. The runs have no spin. The electron leaves the slab. Our own classical correction turns the thin slab, with a hole in every cell, into a thick solid with one hole. It treats the hole as a charge in a layered dielectric (after Komsa and Pasquarello, Phys. Rev. Lett. 110, 095505, 2013), whose permittivity is the slab's own answer to a field in r²SCAN. With a hole the bands' fillings are held, with few or no empty bands, so VASP's warnings of too few bands and of their order are expected. The energy is minimised until a step gains under 3 meV, or for at most 16 steps (twice, if those still gain over 30), in PBEsol from the ground state's orbitals, and then in each other functional from the last one's. That aims at the state which grows out of the ground state, though where the hole pulls an empty level down, electrons can drift into it. HSE06 took one point of that mesh, plus r²SCAN's change from there to the whole mesh. Charges are Bader's, from critic2, and count the hole's own. They're only a rough guide to a shift, since a hole makes its atom's basin swell, and the border between two atoms of one element moves easily. So a species' gain of Bader electrons overstates what the hole draws from the slab, most of all where its atom is bonded to the surface. A bond here is a distance within about 0.4 Å of the sum of two covalent radii.", "scale": "The calculation gives only differences, so each functional is made to match one measured line of each element, which no shift depends on: N 1s at 405.52 eV in NH3 gas (as given by Jana and Herbert, 2023); Ga 2p3/2 at 1116.4 eV from the Fermi level in gallium (as given by the X-Ray Data Booklet), with HSE06 made to match r²SCAN on GaMe3 gas instead; As 3d5/2 at 41.7 eV from the Fermi level in arsenic (as given by the X-Ray Data Booklet), with HSE06 made to match r²SCAN on AsH3 gas instead; In 3d5/2 at 443.9 eV from the Fermi level in indium (as given by the X-Ray Data Booklet), with HSE06 made to match r²SCAN on InMe3 gas instead. ", "known_errors": "Our lab check was on bare and ended faces of Si, Ge, diamond and SiC, small organic molecules on Si and Ge, and bare III–V faces. r²SCAN missed 31 measured shifts between two lines of one element in one sample by 0.12 eV on average, or 25% of their mean size (HSE06 by 0.12 eV and PBEsol by 0.14 eV), and by 0.6 at most, and had the right sign in 24 of the 25 of 0.2 eV or more. It missed 6 distances between lines of unlike elements by 0.17 eV on average, or 0.06% (HSE06 by 0.16 eV and PBEsol by 0.24 eV), and by 0.3 at most. In a change of those from one species or surface to another it missed by 0.23 eV, or 25% of the changes' mean size. That met our own marks. It had no case like this one, with such a species on this sort of substrate, so these values' errors may be larger. The scale of Ga, As and In is set in a metallic crystal, and carries over to other materials less well. On such scales r²SCAN's binding energies of gases were off from measurements by -0.1 to +0.1 eV for Sn, -1.2 to -0.3 eV for Ti, -1.1 to -0.3 eV for Cr, +0.3 to +0.4 eV for Fe and +0.2 to +0.9 eV for Co (at most 0.3%), and no other element was tested. A distance between such a line and another element's has that error too, and shifts between like compounds should be surer. On the molecules by which we chose the PAW files, r²SCAN's shifts differed on average from those of all-electron PySCF, whose whole core relaxes, by 0.04 eV for N (1%; 8 molecules; 0.02 eV in the final-state part alone), 0.04 eV for Ga (2%; 4 molecules; 0.29 eV in the final-state part alone), 0.07 eV for As (3%; 3 molecules; 0.03 eV in the final-state part alone) and 0.04 eV for In (2%; 3 molecules; 0.08 eV in the final-state part alone). In tests on a few insulators and semiconductors, a line moved by 0.03 eV on average and 0.16 at most with the holes twice as far apart, at the same coverage (21 holes, in PBEsol); by 0.03 eV on average and 0.10 at most with a thicker slab (9 holes, in PBEsol); by 0.01 eV on average and 0.08 at most with a finer k-mesh (15 holes, in PBEsol); by 0.03 eV on average and 0.13 at most with a cutoff of 600 eV and exact projectors (9 holes, in r²SCAN). Between our thin slabs of one compound, the distance of the substrate's own lines from each other varies by up to about 0.4 eV (0.7 in SrTiO₃). No shift of a surface species from a free molecule was checked against measurements, and such a one also has the error of the face's vacuum level. The lines are for this coverage, and include the field of the species in the other cells. In three PBEsol tests outside metals, a quarter of the coverage moved a line by 0.14 to 0.37 eV, or 14 to 27% of the species' change to the vacuum level. A line also depends on its structure: bonds 0.02 Å shorter moved one molecule's Hf 4f by 0.22 eV.", "substrate": {"about": "Its own lines are of a hole on one atom near the clean slab's middle, which is only 4 Å under its outermost atoms, moved by their initial-state shifts to the mean of that element's atoms there.", "binding_energy_eV": {"In 3d5/2": {"r²SCAN": 449.01, "HSE06": 448.97, "PBEsol": 448.91}, "Ga 2p3/2": {"r²SCAN": 1121.79, "HSE06": 1121.81, "PBEsol": 1121.62}, "As 3d5/2": {"r²SCAN": 45.48, "HSE06": 45.52, "PBEsol": 45.56}}, "electronic_permittivity_in_the_slab's_middle_in_r²SCAN": 12.3, "change_of_the_vacuum_level_from_the_clean_face's_in_r²SCAN_eV": -0.47}, "lines": [{"line": "N 1s", "atom": "N1", "which_is": "N in NH3, bonded to 3 H, and to Ga of the surface", "atoms_like_it_with_itself": 1, "bond_lengths_ang": {"H": [1.02, 1.02, 1.02], "surface Ga": [2.1]}, "height_over_the_clean_face's_outermost_heavy_atom_ang": 1.0, "binding_energy_eV": {"r²SCAN": 405.32, "HSE06": 405.35, "PBEsol": 405.18}, "shifts": [{"from": "free NH3's N bonded to 3 H", "eV": {"r²SCAN": -0.2, "HSE06": -0.17, "PBEsol": -0.34}, "initial-state_part_in_r²SCAN_eV": 2.78, "final-state_part_in_r²SCAN_eV": -2.98}], "in_r²SCAN": {"bader_charge_without_and_with_the_hole_e": [-1.31, -1.37], "species'_gain_of_bader_electrons_with_the_hole": 0.33, "correction_for_the_hole's_images_already_included_eV": 2.1}}, {"line": "Ga 2p3/2", "atom": "Ga2", "which_is": "surface Ga bonded to 3 As, and to N of the species", "atoms_like_it_with_itself": 1, "bond_lengths_ang": {"As": [2.46, 2.46, 2.47], "species N": [2.1]}, "height_over_the_clean_face's_outermost_heavy_atom_ang": -0.6, "binding_energy_eV": {"r²SCAN": 1121.83, "HSE06": 1121.85, "PBEsol": 1121.66}, "shifts": [{"from": "the substrate's own line", "eV": {"r²SCAN": 0.04, "HSE06": 0.04, "PBEsol": 0.04}, "initial-state_part_in_r²SCAN_eV": -0.26, "final-state_part_in_r²SCAN_eV": 0.3}], "in_r²SCAN": {"bader_charge_without_and_with_the_hole_e": [0.84, 0.79], "correction_for_the_hole's_images_already_included_eV": 1.95}}], "agreement_of_the_functionals": {"shifts_whose_sign_they_agree_on": 1, "shifts_whose_sign_they_disagree_on": 0, "other_shifts_within_0.1_eV_of_zero_in_one_or_more": 1, "their_mean_span": "0.08 eV, or 70% of the shifts' mean size"}, "clean_face's_top_atoms'_binding_energies_in_r²SCAN_eV": ["Ga bonded to 3 As, 0.8 Å deep: 1121.99"], "structure": {"about": "In Å, with z along the outward normal. The atoms with lines are numbered, and the rest of the species and the slab's nearest atoms follow.", "cell_ang": [[10.16, 0.0, 0.0], [-0.061, 14.347, 0.0], [0.0, 0.0, 21.0]], "atoms": ["N1 0.00 0.00 0.00", "Ga2 0.72 1.16 -1.60", "H -1.02 0.00 -0.01", "H 0.28 -0.98 -0.09", "H 0.31 0.34 0.91", "As -0.21 -0.22 -3.40", "As -0.17 3.38 -1.00", "As 3.15 1.33 -1.17", "As -0.18 -3.46 -1.22", "As -3.50 -1.38 -1.03"]}, "run_times": ["the ground state of a slab in VASP, in PBEsol and then r²SCAN, with its answer to a field (64 atoms): 1,247 s on 16 vCPUs (AMD EPYC).", "the ground state of a slab in VASP, in PBEsol and then r²SCAN and then HSE06 (64 atoms): 2,148 s on 16 vCPUs (Intel Xeon).", "a core hole of a slab in VASP, in PBEsol and then r²SCAN, 2 runs (64 atoms): 411 to 678 s each on 16 vCPUs (AMD EPYC).", "a core hole of a slab in VASP, in PBEsol and then r²SCAN and then HSE06, 2 runs (64 atoms): 787 to 849 s each on 16 vCPUs (AMD EPYC)."]}